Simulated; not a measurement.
{"formula": "SnB2S4", "space_group": "Cccm", "property": "orbital make-up of the electronic states", "method": {"name": "r²SCAN, with Löwdin's projections of the states", "program": "our DFT code", "known_error": "In our tests on 61 crystals, our DFT code and VASP agreed within 0.05 eV on a centre and 1 point on a share nine times in ten, but another choice of orbitals often changes a share by 10 to 60% of itself, and typically moves a centre by 0.1 eV, or by 0.3 for an early metal's d and 0.7 for a metal's p."}, "notes": ["Our DFT code projects the states on free atoms' orbitals, made orthogonal by Löwdin's method, and our own script averages over energy, so counts and shares are approximate.", "A shell's centre is the mean energy of the middle 80% of its filled states, over all its element's atoms, and its marks are the means around their 10% and 90% points. Its count includes its share of the bonds, so a formally empty shell has one too.", "Energies are from the valence-band top, and states are counted down to −17 eV. A shell may have gaps between its marks, so its centre is a mean and needn't be a level. Weight in a distant band can pull a mark far out, and the centre too.", "The shares of the highest filled and the lowest empty state are means over any states that are degenerate with them. Those within 0.3 eV can differ, since a flatter band nearby can outweigh that state.", "The rest of the states lies in shells that aren't named, such as most elements' outer s, or in no orbital, as between the atoms.", "These states are calculated without spin–orbit coupling, which would split Sn 5p.", "The remaining notes are on the crystal's structure and ground state.", "The gap in r²SCAN is typically 20 to 30% too narrow, by our tests."], "values": {"filled_shells": {"Sn 5s": {"electrons_per_atom": 1.9, "centre_eV": -5.48, "lower_mark_eV": -7.9, "upper_mark_eV": -0.6}, "Sn 5p": {"electrons_per_atom": 1.5, "centre_eV": null, "lower_mark_eV": null, "upper_mark_eV": -1.6}, "B 2p": {"electrons_per_atom": 2.3, "centre_eV": null, "lower_mark_eV": null, "upper_mark_eV": -2.4}, "S 3p": {"electrons_per_atom": 4.4, "centre_eV": -3.49, "lower_mark_eV": -7.1, "upper_mark_eV": -1.0}}, "shares_within_0.3_eV_of_the_valence_band_top_percent": {"S 3p": 73, "Sn 5s": 22, "B 2p": 1, "Sn 5p": 1, "the rest": 3}, "shares_within_0.3_eV_of_the_conduction_band_bottom_percent": {"Sn 5p": 64, "S 3p": 12, "B 2p": 7, "the rest": 17}, "shares_of_the_highest_filled_state_percent": {"S 3p": 79, "Sn 5s": 18, "Sn 5p": 1, "the rest": 2}, "shares_of_the_lowest_empty_state_percent": {"Sn 5p": 67, "S 3p": 9, "B 2p": 7, "Sn 5s": 1, "the rest": 17}}, "structure": {"cell": {"a": 5.167, "b": 10.068, "c": 10.076}, "sites": [["Sn", "4a", 0, 0, 0.25], ["B", "8l", 0.0004, 0.2542, 0], ["S", "8k", 0.25, 0.25, 0.1428], ["S", "8l", 0.2439, 0.8923, 0]], "relaxed_in": "r²SCAN", "starting_structure": "a calculated one, made by putting other elements into a structure from the Materials Project or the Crystallography Open Database and relaxing it with the learned potential PET-OMat"}, "ground_state": {"method": "r²SCAN", "program": "our DFT code", "energy_above_hull_meV_per_atom": 47, "magnetic_order": "none"}, "notes_on_the_results": {"notes": ["Part of Sn 5p lies far down, among the s bands, which pull its lower mark down to −11.6 eV, and can pull its centre too, which comes out at −4.06 eV, so neither is given as a value.", "Part of B 2p lies far down, among the s bands, which pull its lower mark down to −14.1 eV, and can pull its centre too, which comes out at −7.08 eV, so neither is given as a value.", "The remaining notes are on the crystal's structure and ground state.", "Another structure of this formula, one built by analogy with a form of SrB₂S₄, in space group P2_1/c, lies 27 meV per atom below the crystal."]}, "run_times": {"this_property": ["Our DFT code, r²SCAN single point with density of states (14 atoms, 108 k-points, 864-point k-mesh for the density of states): 13 s on 16 vCPUs (AMD EPYC)."]}}